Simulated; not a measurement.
{"formula": "Zr4Nb2In3C3", "space_group": "C2/c", "property": "electric field gradients and quadrupole couplings", "method": {"name": "r²SCAN", "program": "dft", "known_error": "In our tests on 74 crystals, 83 quadrupole couplings of various elements lay typically 10% from the measured ones, and within 25% four times in five, though small ones can be far off."}, "notes": ["The gradients are for atoms at rest. Vzz is the tensor's principal value of largest size. A coupling is the size of eQVzz/h, for the isotope's tabulated quadrupole moment Q (Stone, IAEA, INDC(NDS)-0833, 2021). A site's number counts its element's sites in the structure's order.", "Spin–orbit coupling is left out, which can move the gradients at and beside In. In our tests it moved some heavy elements' by next to nothing, and Bi's in Bi₂Se₃ by over half."], "caution": "Some of these results are doubtful; see the notes after them.", "values": {"sites": {"Zr1": {"Vzz_1e21_V_per_m2": 4.21, "asymmetry": 0.24, "isotope": "91Zr", "quadrupole_coupling_size_MHz": 17.9, "highest_NQR_line_MHz": 5.32}, "Zr2": {"Vzz_1e21_V_per_m2": 4.16, "asymmetry": 0.23, "isotope": "91Zr", "quadrupole_coupling_size_MHz": 17.7, "highest_NQR_line_MHz": 5.25}, "Nb": {"Vzz_1e21_V_per_m2": 5.52, "asymmetry": 0.24, "isotope": "93Nb", "quadrupole_coupling_size_MHz": 42.7, "highest_NQR_line_MHz": 7.09}, "In1": {"Vzz_1e21_V_per_m2": -23.7, "asymmetry": 0.22, "Vzz_axis": "at 39° to its shortest bond (to Zr)", "isotope": "115In", "quadrupole_coupling_size_MHz": 443, "highest_NQR_line_MHz": 73.5}, "In2": {"Vzz_1e21_V_per_m2": -23.6, "asymmetry": 0.21, "Vzz_axis": "at 89° to its shortest bond (to In)", "isotope": "115In", "quadrupole_coupling_size_MHz": 441, "highest_NQR_line_MHz": 73.3}, "C1": {"Vzz_1e21_V_per_m2": -0.34, "asymmetry": 0.81}, "C2": {"Vzz_1e21_V_per_m2": 0.19, "asymmetry": 0.53}}}, "structure": {"cell": {"a": 9.906, "b": 5.725, "c": 15.1, "beta": 102.66}, "sites": [["Zr", "8f", 0.1124, 0.0792, 0.0863], ["Zr", "8f", 0.219, 0.0855, 0.4136], ["Nb", "8f", 0.06, 0.4148, 0.9238], ["In", "4e", 0, 0.8956, 0.25], ["In", "8f", 0.1563, 0.4267, 0.2488], ["C", "4c", 0.25, 0.25, 0], ["C", "8f", 0.0814, 0.2553, 0.5001]], "relaxed_in": "r²SCAN", "starting_structure": "a calculated one from the Open Quantum Materials Database"}, "ground_state": {"method": "r²SCAN", "program": "dft", "energy_above_hull_meV_per_atom": 0, "magnetic_order": "none"}, "notes_on_the_results": {"notes": ["By Löwdin's projections, In1's p orbital along the axis of Vzz holds 1.03 electrons, and the two across it 0.64 each on average; In2's p orbital along the axis of Vzz holds 1.03 electrons, and the two across it 0.64 each on average. These counts move charge from anions to cations, so they compare only between sites with like neighbours, and to about 0.03 electron. In our tests such counts followed large changes of a gradient, but not always those of about 10%.", "At Zr1, Zr2, Nb, C1 and C2, a coarser mesh of k-points may change the gradient by up to a quarter, or by 0.04 × 10²¹ V/m² where it is small.", "Where the asymmetry is near 1, Vzz's sign and axis say little."]}, "run_times": {"this_property": ["r²SCAN single point with electric field gradients, 2 runs (24 atoms): 19 s (225 k-points) and 43 s (484 k-points) on 16 vCPUs (Intel Xeon).", "r²SCAN single point (24 atoms, 225 k-points): 33 s on 16 vCPUs (Intel Xeon).", "Together these used 25 vCPU-minutes."]}}